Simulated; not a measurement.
{"formula": "V2NiP3", "space_group": "C2/m", "property": "orbital make-up of the electronic states", "method": {"name": "r²SCAN, with Löwdin's projections of the states", "program": "our DFT code", "known_error": "In our tests on 61 crystals, our DFT code and VASP agreed within 0.05 eV on a centre and 1 point on a share nine times in ten, but another choice of orbitals often changes a share by 10 to 60% of itself, and typically moves a centre by 0.1 eV, or by 0.3 for an early metal's d and 0.7 for a metal's p."}, "notes": ["Our DFT code projects the states on free atoms' orbitals, made orthogonal by Löwdin's method, and our own script averages over energy, so counts and shares are approximate.", "A shell's centre is the mean energy of the middle 80% of its filled states, over all its element's atoms, and its marks are the means around their 10% and 90% points. Its count includes its share of the bonds, so a formally empty shell has one too.", "Energies are from the Fermi level, and states are counted down to −12 eV, or −17 for V 3d and P 3p. A shell may have gaps between its marks, so its centre is a mean and needn't be a level. Weight in a distant band can pull a mark far out, and the centre too.", "Densities of states are of both spins, and are converged to about 5%, except beside narrow peaks and in dips. Those at the Fermi level are averaged over about 0.1 eV, so beside a steep edge they take in its tail.", "The rest of the states lies in shells that aren't named, such as most elements' outer s, or in no orbital, as between the atoms. Most metals' empty p shells aren't projected on, so their neighbours' counts and shares take in part of that weight."], "caution": "The crystal's structure or ground state is in some doubt; see the notes after the results.", "values": {"filled_shells": {"V 3d": {"electrons_per_atom": 4.0, "centre_eV": -2.16, "lower_mark_eV": -6.0, "upper_mark_eV": -0.4}, "Ni 3d": {"electrons_per_atom": 8.8, "centre_eV": -2.66, "lower_mark_eV": -4.7, "upper_mark_eV": -1.0}, "P 3p": {"electrons_per_atom": 3.7, "centre_eV": -4.11, "lower_mark_eV": -6.6, "upper_mark_eV": -1.7}}, "states_at_the_fermi_level_per_eV_per_atom": 0.42, "mean_states_per_eV_per_atom_in_ranges_from_the_fermi_level": {"−1.5 to 0 eV": 0.69, "−0.3 to 0 eV": 0.53, "0 to 0.3 eV": 0.44, "0 to 1.5 eV": 0.55}, "shares_at_the_fermi_level_percent": {"V 3d": 63, "Ni 3d": 16, "P 3p": 15, "the rest": 6}, "states_at_the_fermi_level_per_eV_per_atom_of_its_element": {"V 3d": 0.79, "Ni 3d": 0.42, "P 3p": 0.12}}, "structure": {"cell": {"a": 12.294, "b": 3.271, "c": 8.173, "beta": 103.16}, "sites": [["V", "4i", 0.173, 0, 0.8657], ["V", "4i", 0.3204, 0, 0.6328], ["Ni", "2a", 0, 0, 0], ["Ni", "2d", 0, 0.5, 0.5], ["P", "4i", 0.027, 0, 0.3025], ["P", "4i", 0.3185, 0, 0.3461], ["P", "4i", 0.3693, 0, 0.9395]], "relaxed_in": "r²SCAN", "starting_structure": "a calculated one, made by putting other elements into a structure from the Materials Project or the Crystallography Open Database and relaxing it with the learned potential PET-OMat"}, "ground_state": {"method": "r²SCAN", "program": "our DFT code", "energy_above_hull_meV_per_atom": 45, "magnetic_order": "antiferromagnetic"}, "notes_on_the_results": {"notes": ["Within 1.5 eV of the Fermi level the density of states, per eV and atom and averaged over about 0.1 eV, is highest (0.91) at −0.90 eV. Within 1.5 eV of the Fermi level it is lowest (0.40) at +0.10 eV.", "The remaining notes are on the crystal's structure and ground state.", "Only some starts reach its moments, and DFT often gives such a metal moments that the real one lacks, so this one's may not be real.", "In its magnetic order, a distortion shifts atoms by up to 0.01 Å, which is averaged out in the structure that is given."]}, "run_times": {"this_property": ["Our DFT code, r²SCAN single point with density of states (24 atoms, 180 k-points, 1,188-point k-mesh for the density of states, spin-polarised): 8.8 min on 16 vCPUs (AMD EPYC)."]}}